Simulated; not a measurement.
{"formula": "NpHI2", "space_group": "Cm", "property": "band gap", "method": {"name": "HSE06, without phonons or spin–orbit coupling", "program": "dft", "known_error": "We have no test on such magnets, and in our tests on four magnetic dioxides of actinides HSE06 missed the measured gap by 0.3 eV on average."}, "notes": ["Whether the gap is direct is judged in the zone of the magnetic cell, which is 4 times as large as the crystal's primitive cell and folds its bands.", "Spin–orbit coupling, which is left out, splits a partly filled f shell, and may change this gap markedly.", "The remaining notes are on the crystal's structure and ground state.", "A partly filled 5f shell has several states in r²SCAN, and a calculation can end in one that is up to 0.1 eV per atom above the lowest, with another gap and another ranking of the magnetic orders.", "The ground state's moments on neptunium are the spins alone, without the orbital moments that spin–orbit coupling brings. The real moments on neptunium, and their order, may be quite different, or they may vanish.", "r²SCAN puts the filled 5f levels of neptunium too high and the empty ones too low, so the real gap may be much wider than r²SCAN's, as it was by 1.5 to 2 eV in our tests of three dioxides.", "r²SCAN+rVV10 can choose the wrong magnetic order, or give one to a crystal that really has none."], "structure": {"cell": {"a": 7.096, "b": 4.082, "c": 8.118, "beta": 106.84}, "sites": [["Np", "2a", 0, 0, 0], ["H", "2a", 0.3345, 0, 0.9994], ["I", "2a", 0.5713, 0, 0.7213], ["I", "2a", 0.7559, 0, 0.2785]], "relaxed_in": "r²SCAN+rVV10", "starting_structure": "a calculated one from the Alexandria database"}, "values": {"band_gap_eV": 2.98, "gap_type": "direct", "least_direct_gap_eV": 2.98, "band_gap_with_spin_orbit_eV": null}, "ground_state": {"method": "r²SCAN+rVV10", "program": "dft", "energy_above_hull_meV_per_atom": 0, "band_gap_eV": 1.64, "band_gap_with_spin_orbit_eV": 1.44, "magnetic_order": "antiferromagnetic", "kind_of_order_is_decided_in_this_method": false}, "notes_on_the_results": {"notes": ["HSE06 with spin–orbit coupling isn't set up here for magnets. The change that the coupling makes in r²SCAN+rVV10 would leave a gap of 2.77 eV, but what it does to this partly filled shell there needn't hold in HSE06.", "The remaining notes are on the crystal's structure and ground state.", "The crystal's structure is within 0.1 Å of space group R3m."]}, "run_times": {"this_property": ["HSE06 single point with band energies, with its SCF unconverged (16 atoms, 20 k-points, bands at 7 k-points, spin-polarised): 4.9 min on 16 vCPUs (Intel Xeon).", "HSE06 single point with band energies, 2 runs (16 atoms, 20 k-points, bands at 7 k-points, spin-polarised): 68 min to 1.7 h each on 16 vCPUs (AMD EPYC).", "PBEsol+U single point, with its SCF unconverged (16 atoms, 6 k-points, spin-polarised): 86 s on 4 vCPUs (Intel Xeon 6975P-C).", "PBEsol+U single point, 2 runs (16 atoms, 6 k-points, spin-polarised): 21 s to 6.9 min each on 4 vCPUs.", "PBEsol+U search for the lowest filling of the orbitals (16 atoms, 6 k-points, spin-polarised, light settings): 9.7 min on 4 vCPUs (Intel Xeon Platinum 8375C).", "Together these used 48 vCPU-hours."]}}